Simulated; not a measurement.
{"formula": "C16H14N4NiO6S4", "space_group": "P-1", "property": "electric field gradients and quadrupole couplings", "method": {"name": "r²SCAN+rVV10", "program": "our DFT code", "known_error": "In our tests on 74 crystals, 83 quadrupole couplings of various elements lay typically 10% from the measured ones, and within 25% four times in five, though small ones can be far off."}, "notes": ["The gradients are for atoms at rest. Vzz is the tensor's principal value of largest size. A coupling is the size of eQVzz/h, for the isotope's tabulated quadrupole moment Q (Stone, IAEA, INDC(NDS)-0833, 2021). A site's number counts its element's sites in the structure's order.", "The gradient at Ni is less sure than the known error says. In our repeats of gradients over 0.3 × 10²¹ V/m² that passed our other checks, our DFT code's and VASP's sizes differed by over a quarter at 17 of 48 sites of Ni and 12 of 44 of Ir, against 4% of all others.", "Our tests had no ²H, and no ¹⁴N in a molecule. Where water or a CH₃, NH₃ or NH₄ group turns, a measured coupling is an average, and can be far smaller."], "caution": "Some of these results are doubtful; see the notes after them.", "structure": {"cell": {"a": 7.019, "b": 8.587, "c": 9.444, "alpha": 64.18, "beta": 72.75, "gamma": 82.91}, "sites": [["Ni", "1a", 0, 0, 0], ["C", "2i", 0.0305, 0.5994, 0.1921], ["C", "2i", 0.1753, 0.6403, 0.023], ["C", "2i", 0.2369, 0.0533, 0.4357], ["C", "2i", 0.2748, 0.8814, 0.4696], ["C", "2i", 0.294, 0.1238, 0.1564], ["C", "2i", 0.3231, 0.8282, 0.3423], ["C", "2i", 0.3332, 0.954, 0.1839], ["C", "2i", 0.3625, 0.6479, 0.3739], ["O", "2i", 0.0178, 0.4496, 0.2969], ["O", "2i", 0.2709, 0.5197, -0.0017], ["O", "2i", 0.4827, 0.442, 0.2907], ["N", "2i", 0.2457, 0.1691, 0.2818], ["N", "2i", 0.4476, 0.6138, 0.2501], ["H", "2i", 0.197, 0.1039, 0.5275], ["H", "2i", 0.2009, 0.2949, 0.2612], ["H", "2i", 0.2651, 0.7889, 0.5939], ["H", "2i", 0.2989, 0.2267, 0.037], ["H", "2i", 0.3235, 0.5484, 0.4987], ["H", "2i", 0.3671, 0.9171, 0.0835], ["H", "2i", 0.4339, 0.5575, 0.8151], ["S", "2i", 0.1064, 0.2312, 0.7785], ["S", "2i", 0.1934, 0.8512, 0.8799]], "relaxed_in": "r²SCAN+rVV10", "starting_structure": "a measured one from the Crystallography Open Database"}, "values": {"sites": {"Ni": {"Vzz_1e21_V_per_m2": -12.9, "asymmetry": 0.07, "isotope": "61Ni", "quadrupole_coupling_size_MHz": 50.5, "highest_NQR_line_MHz": 25.3}, "C1": {"Vzz_1e21_V_per_m2": 3.46, "asymmetry": 0.2}, "C2": {"Vzz_1e21_V_per_m2": 3.64, "asymmetry": 0.23}, "C3": {"Vzz_1e21_V_per_m2": -3.25, "asymmetry": 0.75}, "C4": {"Vzz_1e21_V_per_m2": 3.0, "asymmetry": 0.22}, "C5": {"Vzz_1e21_V_per_m2": -3.58, "asymmetry": 0.8}, "C6": {"Vzz_1e21_V_per_m2": 3.82, "asymmetry": 0.17}, "C7": {"Vzz_1e21_V_per_m2": 3.07, "asymmetry": 0.21}, "C8": {"Vzz_1e21_V_per_m2": 2.19, "asymmetry": 0.36}, "O1": {"Vzz_1e21_V_per_m2": -13.9, "asymmetry": 0.1, "isotope": "17O", "quadrupole_coupling_size_MHz": 8.6, "highest_NQR_line_MHz": 2.58}, "O2": {"Vzz_1e21_V_per_m2": -13.1, "asymmetry": 0.21, "isotope": "17O", "quadrupole_coupling_size_MHz": 8.12, "highest_NQR_line_MHz": 2.41}, "O3": {"Vzz_1e21_V_per_m2": 19.1, "asymmetry": 0.52, "isotope": "17O", "quadrupole_coupling_size_MHz": 11.8, "highest_NQR_line_MHz": 3.38}, "N1": {"Vzz_1e21_V_per_m2": 2.21, "asymmetry": 0.21, "Vzz_axis": "at 88° to the line to its nearest atom, an H", "isotope": "14N", "quadrupole_coupling_size_MHz": 1.09, "highest_NQR_line_MHz": 0.876}, "N2": {"Vzz_1e21_V_per_m2": -12.4, "asymmetry": 0.33, "Vzz_axis": "at 36° to its shortest bond (to C)", "isotope": "14N", "quadrupole_coupling_size_MHz": 6.13, "highest_NQR_line_MHz": 5.1}, "H1": {"Vzz_1e21_V_per_m2": 2.75, "asymmetry": 0.08, "isotope": "2H", "quadrupole_coupling_size_MHz": 0.19, "highest_NQR_line_MHz": 0.146}, "H2": {"Vzz_1e21_V_per_m2": 2.57, "asymmetry": 0.16, "isotope": "2H", "quadrupole_coupling_size_MHz": 0.178, "highest_NQR_line_MHz": 0.141}, "H3": {"Vzz_1e21_V_per_m2": 2.85, "asymmetry": 0.06, "isotope": "2H", "quadrupole_coupling_size_MHz": 0.197, "highest_NQR_line_MHz": 0.151}, "H4": {"Vzz_1e21_V_per_m2": 2.75, "asymmetry": 0.07, "isotope": "2H", "quadrupole_coupling_size_MHz": 0.19, "highest_NQR_line_MHz": 0.146}, "H5": {"Vzz_1e21_V_per_m2": 2.72, "asymmetry": 0.07, "isotope": "2H", "quadrupole_coupling_size_MHz": 0.188, "highest_NQR_line_MHz": 0.144}, "H6": {"Vzz_1e21_V_per_m2": 2.85, "asymmetry": 0.05, "isotope": "2H", "quadrupole_coupling_size_MHz": 0.197, "highest_NQR_line_MHz": 0.15}, "H7": {"Vzz_1e21_V_per_m2": 2.8, "asymmetry": 0.22, "isotope": "2H", "quadrupole_coupling_size_MHz": 0.193, "highest_NQR_line_MHz": 0.156}, "S1": {"Vzz_1e21_V_per_m2": 13.7, "asymmetry": 0.1, "isotope": "33S", "quadrupole_coupling_size_MHz": 23.0, "highest_NQR_line_MHz": 11.5}, "S2": {"Vzz_1e21_V_per_m2": 13.6, "asymmetry": 0.09, "isotope": "33S", "quadrupole_coupling_size_MHz": 22.8, "highest_NQR_line_MHz": 11.4}}}, "ground_state": {"method": "r²SCAN+rVV10", "program": "our DFT code", "energy_above_hull_meV_per_atom": 299, "magnetic_order": "none"}, "notes_on_the_results": {"notes": ["By Löwdin's projections, N1's p orbital along the axis of Vzz holds 1.19 electrons, and the two across it 1.36 each on average; N2's p orbital along the axis of Vzz holds 1.55 electrons, and the two across it 1.02 each on average. These counts move charge from anions to cations, so they compare only between sites with like neighbours, and to about 0.03 electron. In our tests such counts followed large changes of a gradient, but not always those of about 10%.", "Where the asymmetry is near 1, Vzz's sign and axis say little.", "The remaining notes are on the crystal's structure and ground state.", "In our tests on crystals of molecules, so narrow a gap in r²SCAN+rVV10 was typically 40 to 50% narrower than HSE06's."]}, "run_times": {"this_property": ["Our DFT code, r²SCAN+rVV10 single point with electric field gradients (45 atoms, 96 k-points): 28 s on 16 vCPUs (AMD EPYC).", "Our DFT code, r²SCAN+rVV10 single point (45 atoms, 96 k-points): 42 s on 16 vCPUs (AMD EPYC).", "Together these used 19 vCPU-minutes."]}}